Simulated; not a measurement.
{"formula": "Sc2S3", "space_group": "C2/m", "property": "phonon spectrum", "method": {"name": "harmonic phonons by finite displacements in r²SCAN", "program": "The DFT code for the forces and phonopy 4.13 for the interpolation, with our own scripts for the force constants and sums", "known_error": "In our tests of r²SCAN on insulators without moments, the highest optical frequency at Γ, without any longitudinal shift, was typically 1.3% from the measured one (91 crystals) and the entropy at 298 K 1.2% (62), with nine in ten within about 6 and 4%, but one soft polar mode was 30% too low."}, "notes": ["The force constants are from frozen waves at 6 distinct wavevectors, on a superlattice that is at least 12 Å across.", "The LO–TO splitting is from Born charges and ε∞ found by perturbation theory with r²SCAN.", "The optical frequencies at Γ are without the shift of the longitudinal modes.", "The sums over the modes are given whether or not the crystal survives to each temperature, and leave out anharmonicity and thermal expansion.", "An instability between the calculated wavevectors could be missed, as could a weak one to a uniform strain.", "The Debye temperature is that of a Debye spectrum with the same mean frequency, and can lie far from the usual one, which rests on the sound waves.", "The dispersion's lines are in the reciprocal axes of the conventional cell, and run from Γ up to the wave that doubles the primitive cell. A point with * is interpolated, which is least sure for the lowest branches, and can make a real mode imaginary. At ζ = 0 the longitudinal modes have their shift for that direction.", "Wavevectors q are in the reciprocal axes of the conventional cell. After ≡ comes the shortest equivalent one.", "The remaining notes are on the crystal's structure and ground state.", "The gap in r²SCAN is typically 20 to 30% too narrow, by our tests."], "structure": {"cell": {"a": 6.404, "b": 11.076, "c": 6.37, "beta": 109.55}, "sites": [["Sc", "2a", 0, 0, 0], ["Sc", "2d", 0, 0.5, 0.5], ["Sc", "4g", 0, 0.3328, 0], ["S", "4i", 0.2622, 0, 0.7556], ["S", "8j", 0.2487, 0.338, 0.7595]], "relaxed_in": "r²SCAN", "starting_structure": "a calculated one from the Materials Project"}, "values": {"has_imaginary_modes": false, "highest_frequency_cm-1": 399, "optical_frequencies_at_gamma_cm-1": [128, 142, 157, 158, 188, 189, 196, 198, 206, 226, 232, 238, 240, 242, 242, 257, 262, 264, 282, 291, 295, 300, 302, 308, 319, 337, 356], "highest_longitudinal_frequency_at_gamma_cm-1": 397, "frequencies_at_zone_boundary_cm-1": {"q = (1/2, 1/2, 1/2)": [74, 107, 122, 125, 132, 140, 149, 160, 166, 177, 194, 220, 222, 231, 235, 244, 248, 251, 257, 263, 271, 278, 279, 286, 303, 317, 330, 336, 364, 370], "q = (0, 0, 1/2)": [75, 75, 124, 133, 134, 141, 146, 191, 191, 193, 199, 224, 226, 228, 241, 242, 246, 250, 259, 262, 271, 281, 290, 292, 309, 311, 311, 318, 358, 399], "q = (1, 0, 1/2) ≡ (0, 1, 1/2)": [75, 122, 127, 128, 141, 141, 150, 153, 157, 182, 195, 229, 234, 235, 245, 246, 248, 248, 248, 265, 270, 279, 282, 295, 308, 315, 321, 340, 342, 360], "q = (1, 0, 0) ≡ (0, 1, 0)": [78, 101, 121, 124, 128, 140, 155, 161, 166, 195, 198, 205, 226, 234, 235, 237, 248, 250, 256, 256, 271, 277, 289, 295, 300, 305, 318, 360, 370, 379], "q = (1/2, 1/2, 0)": [79, 108, 118, 124, 139, 147, 154, 164, 174, 182, 202, 208, 228, 238, 239, 246, 248, 253, 258, 267, 268, 284, 287, 294, 295, 301, 318, 343, 369, 370]}, "dispersion_cm-1": {"(ζ, 0, 0)": {"ζ = 0": [0, 0, 0, 134, 142, 158, 159, 188, 189, 198, 206, 209, 226, 232, 238, 240, 242, 257, 260, 262, 282, 289, 291, 295, 302, 308, 319, 337, 355, 395], "ζ = 1/2*": [88, 99, 118, 125, 136, 137, 158, 164, 179, 182, 197, 215, 227, 240, 242, 245, 248, 257, 261, 262, 272, 279, 283, 293, 296, 297, 317, 349, 350, 388], "ζ = 1": [78, 101, 121, 124, 128, 140, 155, 161, 166, 195, 198, 205, 226, 234, 235, 237, 248, 250, 256, 256, 271, 277, 289, 295, 300, 305, 318, 360, 370, 379]}, "(0, ζ, 0)": {"ζ = 0": [0, 0, 0, 128, 142, 157, 160, 188, 189, 196, 198, 214, 226, 233, 238, 240, 242, 257, 262, 264, 282, 291, 294, 300, 302, 308, 308, 337, 356, 395], "ζ = 1/2*": [51, 62, 95, 124, 134, 153, 160, 172, 173, 191, 201, 209, 226, 231, 236, 242, 249, 252, 256, 270, 271, 278, 292, 295, 298, 318, 323, 348, 350, 391], "ζ = 1": [78, 101, 121, 124, 128, 140, 155, 161, 166, 195, 198, 205, 226, 234, 235, 237, 248, 250, 256, 256, 271, 277, 289, 295, 300, 305, 318, 360, 370, 379]}, "(0, 0, ζ)": {"ζ = 0": [0, 0, 0, 128, 142, 158, 158, 188, 195, 198, 206, 226, 232, 238, 238, 240, 242, 251, 257, 262, 267, 291, 295, 300, 302, 308, 319, 333, 337, 396], "ζ = 1/4*": [50, 51, 82, 130, 139, 149, 153, 189, 193, 198, 198, 226, 231, 234, 239, 242, 244, 252, 258, 264, 267, 288, 292, 294, 307, 308, 317, 318, 352, 398], "ζ = 1/2": [75, 75, 124, 133, 134, 141, 146, 191, 191, 193, 199, 224, 226, 228, 241, 242, 246, 250, 259, 262, 271, 281, 290, 292, 309, 311, 311, 318, 358, 399]}}, "density_of_states": {"bin_width_cm-1": 20, "percent_of_modes": [0, 0, 1, 2, 3, 4, 7, 6, 6, 6, 3, 11, 13, 11, 10, 5, 4, 4, 3, 1]}, "mean_frequency_cm-1": 229, "mean_frequency_by_element_cm-1": {"Sc": 210, "S": 242}, "debye_temperature_of_the_mean_frequency_K": 440, "widest_gap_cm-1": 0, "zero_point_energy_meV_per_atom": 42.6, "vibrational_free_energy_meV_per_atom": {"50 K": 42, "100 K": 41, "200 K": 28, "298 K": 6, "600 K": -102, "1000 K": -305}, "vibrational_entropy_J_per_K_mol_atoms": {"50 K": 1.3, "100 K": 6.2, "200 K": 17.2, "298 K": 25.6, "600 K": 42.1, "1000 K": 54.6}, "isochoric_heat_capacity_J_per_K_mol_atoms": {"50 K": 3.4, "100 K": 11.4, "200 K": 19.7, "298 K": 22.3, "600 K": 24.3, "1000 K": 24.7}, "isochoric_specific_heat_at_298_K_J_per_g_K": 0.6, "mean_on_site_force_constant_N_per_m": {"Sc": 137, "S": 120}, "rms_displacement_along_one_axis_at_298_K_Å": {"Sc": 0.086, "S": 0.084}, "rms_displacement_along_one_axis_at_0_K_Å": {"Sc": 0.047, "S": 0.05}, "rms_displacement_by_axis_at_298_K_Å": {"Sc": {"a": 0.084, "b": 0.082, "c": 0.091}, "S": {"a": 0.083, "b": 0.083, "c": 0.085}}}, "measured": ["Measured on Sc2S3 (Fddd): standard entropy 29.5 cal/(mol K) (298 K)."], "ground_state": {"method": "r²SCAN", "program": "dft", "energy_above_hull_meV_per_atom": 0, "magnetic_order": "none"}, "notes_on_the_results": {"notes": ["The zone's boundary is listed only where a wave doubles the cell. The softest mode there has 61% of its kinetic energy on Sc and 39% on S. Sc moves furthest.", "The spectrum has no gap wider than 6 cm⁻¹."]}, "run_times": {"this_property": ["r²SCAN single point, 23 runs (10 atoms, 128 k-points): 23 to 34 s each on 4 vCPUs (AMD EPYC), summing to 11 min.", "r²SCAN single point, 62 runs (20 atoms, 64 k-points): 15 to 25 s each on 16 vCPUs (AMD EPYC), summing to 20 min.", "r²SCAN DFPT permittivity and Born charges with their ground state (10 atoms, 80 k-points, further k-points of its own for the field's response): 30 s on 16 vCPUs (AMD EPYC).", "phonopy, phonon spectrum and thermal properties from given force constants (10 atoms): 2 s on 4 vCPUs (Intel Xeon).", "phonopy, phonon density of states from given force constants (10 atoms): 2 s on 4 vCPUs (Intel Xeon).", "phonopy, phonon dispersion from given force constants (10 atoms): 2 s on 4 vCPUs (Intel Xeon).", "Together these used 6.2 vCPU-hours."]}}